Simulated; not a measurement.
{"formula": "NaInTe2", "space_group": "I4/mcm", "property": "the band gap in LAK, TASK, mTASK or HLE17, semilocal stand-ins for a hybrid", "method": {"name": "a meta-GGA made for gaps, starting from the crystal as relaxed in r²SCAN+rVV10", "program": "VASP 6.6.1", "settings": {"functional": "mTASK"}, "run_in": "mTASK", "in_general": "Each meta-GGA is self-consistent on the ground state's structure and magnetic order, without spin–orbit coupling. Against measured gaps, our mean signed errors for s–p semiconductors and for insulators over 4.5 eV were: TASK +0.1 and −0.5 eV, mTASK +0.4 and +0.5, LAK −0.2 and −2.4, HLE17 −0.3 and −1.7, and r²SCAN −0.6 and −2.5. All were low for oxides with empty d shells, and TASK averaged −0.7 in oxides and fluorides. VASP gives the levels, and our own scripts find the band edges. Any check in GPAW calls Libxc through a wrapper of our own for LAK and HLE17, and makes some of its PAW files afresh."}, "values": {"band_gap_in_mTASK_in_eV": 1.78, "excess_of_the_least_direct_gap_over_the_band_gap_in_mTASK_in_eV": 0.21}, "structure": {"cell": {"a": 8.279, "c": 7.198}, "sites": [["Na", "4a", 0, 0, 0.25], ["In", "4b", 0, 0.5, 0.25], ["Te", "8h", 0.1855, 0.6855, 0]], "relaxed_in": "r²SCAN+rVV10", "starting_structure": "a measured one from the Crystallography Open Database"}, "notes_on_the_results": {"notes": ["Band gap in mTASK, by VASP, on the structure that r²SCAN+rVV10 gave: 1.78 eV, indirect, from a point near k = (0.22, 0.22, 0) to the zone-boundary point k = (1, 0, 0). The least direct gap is 1.99 eV, at the zone-boundary point k = (1, 0, 0). Here k is in the reciprocal axes of the conventional cell.", "Band gap in r²SCAN+rVV10 itself, by our DFT code in the ground state: 0.96 eV, indirect, from a point near k = (0.19, 0.19, 0) to the zone-boundary point k = (1, 0, 0)."]}, "run_times": {"this_calculation": ["VASP, mTASK ground state and band-edge search (8 atoms, 72 k-points): 7.6 min on 16 vCPUs (AMD EPYC)."]}}